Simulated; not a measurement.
{"formula": "Hf2GaC", "space_group": "R-3m", "property": "surface energy and work function", "of": {"face": "(0 0 0 1)", "terminations": ["Ga, with Hf at 2.21 Å beneath it as cut", "Hf, with C at 1.25 Å beneath it as cut"]}, "method": {"name": "r²SCAN on a slab", "program": "dft", "known_error": "In our r²SCAN tests, work functions were 0.2 eV too low on average and up to 0.7 (37 faces of 16 crystals), and five elements' mean surface energies within 21% of measurement; compounds' are untested."}, "notes": ["The surface stress is rough: in our test on one face of a metal, it went from 0.8 to 1.9 N/m with the mesh and the thickness.", "The cut breaks 32.2 Hf–Ga (2.91 Å) bonds per nm², for the two new faces together.", "The slab's two sides differ, so its energy and stress are their means, and any pair of numbers is in the order of the terminations.", "The slab is bare and stoichiometric. A learned potential (PET-OMat) chose its cut and starting positions, from which r²SCAN relaxed it, with its middle held. A reconstruction may have been missed, and no other thickness was tried.", "The values leave out spin–orbit coupling."], "caution": "The crystal's structure or ground state is in some doubt; see the notes after the results.", "structure": {"cell": {"a": 3.278, "c": 20.782}, "sites": [["Hf", "6c", 0, 0, 0.2268], ["Ga", "3a", 0, 0, 0], ["C", "3b", 0, 0, 0.5]], "relaxed_in": "r²SCAN", "starting_structure": "a calculated one from the Alexandria database", "slab": {"atoms": 8, "thickness_A": 13.9, "surface_cell": {"a": 3.28, "b": 3.28, "gamma": 120.0}}}, "values": {"mean_surface_energy_J_per_m2": 2.16, "work_function_eV": [4.45, 4.7], "mean_tensile_surface_stress_averaged_over_directions_N_per_m": 2.8, "outer_atoms_move_out_from_slab_middle_A": [{"Ga": -0.03}, {"Hf": 0.02}]}, "ground_state": {"method": "r²SCAN", "program": "dft", "energy_above_hull_meV_per_atom": 43, "magnetic_order": "none"}, "notes_on_the_results": {"notes": ["The remaining notes are on the crystal's structure and ground state.", "Another structure of this formula, one built by analogy with a form of Hf₂InC, in space group P6_3/mmc, lies 22 meV per atom below the crystal."]}, "run_times": {"this_property": ["The learned potential PET-OMat, first guess at the structure, which DFT may not use (4 atoms): 7 s on 4 vCPUs (AMD EPYC).", "The learned potential PET-OMat, screening and relaxations of candidate slabs, 3 runs (at most 112 atoms): from 29 s (1 face) to 3.7 min (12 faces) on 16 vCPUs (AMD EPYC), summing to 5.2 min.", "r²SCAN relaxation in a fixed cell, 3 runs (cell with vacuum, 6 steps): from 37 s (24 atoms, 55 k-points) to 1.9 min (48 atoms, 33 k-points) on 16 vCPUs (AMD EPYC), summing to 4.5 min.", "r²SCAN relaxation in a fixed cell (8 atoms, 121 k-points, cell with vacuum, 5 steps): 24 s on 4 vCPUs (AMD EPYC).", "r²SCAN single point, 4 runs: from 36 s (8 atoms, 1,632 k-points) to 2.4 min (48 atoms, 68 k-points, cell with vacuum) on 16 vCPUs (AMD EPYC), summing to 5.8 min.", "r²SCAN single point, 4 runs: from 23 s (8 atoms, 289 k-points, cell with vacuum) to 65 s (4 atoms, 3,264 k-points) on 4 vCPUs (AMD EPYC), summing to 3.0 min.", "Together these used 4.3 vCPU-hours.", "These runs were for 4 cuts of its faces together."]}}